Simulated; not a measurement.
{"formula": "ZnB12O14(OH)10", "space_group": "P2_1/c", "property": "relaxed structure and ground state", "method": {"name": "r²SCAN", "program": "dft", "in_general": "The crystal is relaxed with density functional theory in a plane-wave PAW code, using r²SCAN, a meta-GGA functional, with spin. DFT starts from a learned potential's guess (PET-MAD or PET-OMat) where that lies near the starting structure, and from the starting structure too where the guess goes far. A few collinear magnetic orders are tried wherever a moment survives, and the relaxation keeps the starting symmetry unless such an order lowers it. All this is at 0 K, for perfectly ordered crystals, without zero-point energy, spin–orbit coupling, a Hubbard U or long-range dispersion forces."}, "values": {"volume_Å3_per_atom": 8.89, "density_g_per_cm3": 2.34, "formation_energy_eV_per_atom": -2.065, "cohesive_energy_eV_per_atom": 5.62, "band_gap_eV": 6.5, "least_direct_gap_eV": 6.5, "magnetic_order": "none"}, "structure": {"cell": {"a": 11.516, "b": 8.577, "c": 8.665, "beta": 102.39}, "sites": [["Zn", "2a", 0, 0, 0], ["H", "4e", 0.183, 0.118, 0.3513], ["H", "4e", 0.2098, 0.6387, 0.5051], ["H", "4e", 0.2622, 0.5934, 0.065], ["H", "4e", 0.3235, 0.2255, 0.701], ["H", "4e", 0.4114, 0.0976, 0.9283], ["B", "4e", 0.0217, 0.2496, 0.7533], ["B", "4e", 0.0847, 0.5153, 0.2044], ["B", "4e", 0.1473, 0.2046, 0.5588], ["B", "4e", 0.2818, 0.0404, 0.1396], ["B", "4e", 0.3475, 0.6008, 0.8938], ["B", "4e", 0.4715, 0.5981, 0.707], ["O", "4e", 0.0112, 0.081, 0.7698], ["O", "4e", 0.0517, 0.2113, 0.103], ["O", "4e", 0.0811, 0.6722, 0.2206], ["O", "4e", 0.131, 0.2014, 0.3837], ["O", "4e", 0.1597, 0.4529, 0.118], ["O", "4e", 0.1862, 0.5337, 0.5257], ["O", "4e", 0.2653, 0.2144, 0.119], ["O", "4e", 0.2738, 0.005, 0.3027], ["O", "4e", 0.3244, 0.6545, 0.0321], ["O", "4e", 0.3967, 0.0006, 0.1098], ["O", "4e", 0.4224, 0.1406, 0.8276], ["O", "4e", 0.4467, 0.8462, 0.3455]], "relaxed_in": "r²SCAN", "starting_structure": "a measured one from the Crystallography Open Database", "before_relaxation": {"space_group": "P2_1/c", "cell": {"a": 11.562, "b": 8.581, "c": 8.677, "beta": 102.61}, "sites": [["Zn", "2a", 0, 0, 0], ["H", "4e", 0.1726, 0.133, 0.361], ["H", "4e", 0.201, 0.619, 0.493], ["H", "4e", 0.2822, 0.594, 0.0649], ["H", "4e", 0.3103, 0.233, 0.683], ["H", "4e", 0.4172, 0.1012, 0.911], ["B", "4e", 0.0218, 0.2497, 0.7535], ["B", "4e", 0.0848, 0.5156, 0.2047], ["B", "4e", 0.147, 0.2046, 0.5599], ["B", "4e", 0.2821, 0.0395, 0.1416], ["B", "4e", 0.3512, 0.5973, 0.8976], ["B", "4e", 0.4724, 0.596, 0.7087], ["O", "4e", 0.0118, 0.0806, 0.7706], ["O", "4e", 0.0515, 0.2113, 0.1034], ["O", "4e", 0.0814, 0.6727, 0.2213], ["O", "4e", 0.1302, 0.2005, 0.3848], ["O", "4e", 0.1601, 0.4531, 0.1195], ["O", "4e", 0.1858, 0.5353, 0.5293], ["O", "4e", 0.2643, 0.2136, 0.1195], ["O", "4e", 0.2756, 0.0048, 0.3054], ["O", "4e", 0.3314, 0.6498, 0.037], ["O", "4e", 0.3965, 0.0004, 0.111], ["O", "4e", 0.4225, 0.1394, 0.8262], ["O", "4e", 0.4498, 0.8497, 0.3487]]}}, "measured": ["The calculation began from the structure of COD 1562654 (Yang et al., Journal of Solid State Chemistry, 2013, doi:10.1016/j.jssc.2013.02.017)."], "notes_on_the_results": {"notes": ["Relaxed ZnB₁₂O₁₄(OH)₁₀: space group P2_1/c, 94 atoms in the primitive cell, 8.89 Å³ per atom, 2.34 g/cm³", "Neighbours: Zn has 6 O (2 at 2.05, 2 at 2.13 and 2 at 2.14 Å) [ZnO₆ octahedron, angles 83 to 97°]. H1 and H4 have 1 O at 1.01 Å, and face 1 O at 1.55 to 1.58 Å (O–H···O 173 to 176°). H2 has 1 O at 0.97 Å, and faces 1 O at 2.19 Å (O–H···O 157°). H3 and H5 have 1 O at 0.98 Å, and face 1 O at 1.81 to 1.82 Å (O–H···O 171 to 175°). B1, B3 and B4 have 4 O at 1.42 to 1.56 Å. B2, B5 and B6 have 3 O at 1.35 to 1.39 Å. O1 and O2 have 2 B at 1.39 to 1.46 Å (118 to 119° apart) and 1 Zn at 2.05 to 2.14 Å. O3, O5, O8, O10 and O12 have 2 B at 1.35 to 1.47 Å (119 to 122° apart). O4 and O7 have 1 H at 1.01 Å and 2 B at 1.49 to 1.56 Å (B–O–B 125 to 130°). O6 has 1 H at 0.97 Å, 1 B at 1.46 Å and 1 Zn at 2.13 Å (B–O–Zn 128°). O9 and O11 have 1 H at 0.98 Å and 1 B at 1.36 to 1.37 Å.", "The strongest bonds, judged by their lengths, form layers, and the shortest contact between those is H–O at 1.58 Å. Between atoms other than H it is O–O at 2.59 Å.", "DFT ends in this structure both from the starting structure and from a learned potential's guess.", "Formation energy: −2.065 eV per atom, from hcp Zn (space group P6_3/mmc), H₂ molecules, α-rhombohedral B (space group R-3m) and O₂ molecules.", "Magnetism: no moments survive from a start with parallel spins.", "Band gap (r²SCAN): 6.50 eV, direct, at Γ. The valence bands are as high at the zone-boundary point k = (0.5, 0, 0), to within 0.01 eV. Here k is in the reciprocal axes of the conventional cell."]}, "run_times": {"this_calculation": ["The learned potential PET-MAD, first guess at the structure, which DFT may not use (94 atoms): 59 s on 4 vCPUs (AMD EPYC).", "r²SCAN single point, 2 runs (94 atoms, 12 k-points, spin-polarised): 18 to 19 s each on 16 vCPUs (AMD EPYC).", "r²SCAN relaxation, 4 runs (94 atoms): from 18 s (12 k-points, 9 steps) to 44 s (54 k-points, 2 steps) on 16 vCPUs (AMD EPYC), summing to 1.7 min.", "r²SCAN single point with band energies, 2 runs (94 atoms, 12 k-points): 26 s (bands at 10 k-points) and 28 s (bands at 50 k-points) on 16 vCPUs.", "Together these used 56 vCPU-minutes."]}}